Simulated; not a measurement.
{"material": "amorphous SiO₂/largely crystalline HfO₂ with an oxide layer of 75% Nb and 25% Sr", "family": "dipole layers between amorphous silica and largely crystalline hafnia", "design": {"dopant": "Sr", "codopant": "Nb", "share": 75}, "added_cations_1e14_per_cm2": {"Nb": 5.44, "Sr": 1.81}, "method": "Learned potentials made this structure. NEP89 quenched the two films, and PET-MAD relaxed them, and then, with every mass set to 25 u, melted the middle of the stack at 5000 K, held it at 3200 K for 4.5 ps, cooled it to 1400 K in 9 ps and then to 100 K, and relaxed it. r²SCAN at 500 eV (PAW, Γ point, dipole correction) then relaxed it for up to 12 steps, towards 0.12 eV/Å. Atoms tagged 0 stayed where the potentials put them, and those tagged 2 moved as one body. The undoped stacks' and crystalline oxides' values were calculated beforehand in the DFT code, with the same PAW files. A threshold shift is the vacuum step of a blank, which is the same stack with a layer of HfO₂, less this stack's.", "check_against_measurements": "This method missed its check: for six elements, differences between mean shifts were 0.32 V off, where 0.25 was allowed and predicting no change gives 0.44. That supports a large change's direction, and not its size. The other quantities are unchecked. No measured shift was compared for Nb. Measured with Sr alone, in other stacks: the most negative of five caps of unknown dose (Kirsch et al., Applied Physics Letters, 2008), whose shifts were 0.25 to 0.6 V in size (Sivasubramani et al., VLSI Symposium 2007).", "limits": "There is no silicon channel, gate metal or fixed charge, and the layer was put at the interface by hand. The potentials have no explicit long-range electrostatics. PET-MAD's energies favour large dipoles more than r²SCAN's do, so it probably exaggerates differences between layers. The slab's free faces can set its gap. The melt's height is fixed by an assumed volume for each oxide, which the added thickness mostly repeats.", "note": "This is one small glass. Its step scatters from glass to glass by 0.6 to 1.2 V, depending on the layer, so only the mean of many is a prediction. A state's shares are as the DFT code divides it among the atoms, and another division would give other shares.", "zero_of_the_shifts": "The blank only adds HfO₂ to HfO₂, which should shift nothing, yet its vacuum step lies 0.26 ± 0.05 V from that of the stack with no layer, for an unknown cause. So the zero of these shifts is unsure by about that much, and those from the blank were mostly more negative than the measured ones.", "threshold_shift_of_all_cells_V": {"mean": -0.516, "standard_error": 0.071, "cells": 128, "mean_from_the_stack_with_no_layer": -0.252}, "r2SCAN": {"vacuum_step_hafnia_less_silica_eV": -0.544, "slab_gap_eV": 2.929, "highest_filled_state_shares": {"Si": 0.0, "O": 0.94, "Hf": 0.06, "Nb": 0.0, "Sr": 0.0}, "lowest_empty_state_shares": {"Si": 0.0, "O": 0.32, "Hf": 0.04, "Nb": 0.64, "Sr": 0.0}, "threshold_shift_V": -1.072, "largest_force_left_eV_per_angstrom": 0.13, "dopants": {"Nb": {"effective_coordination_number": 4.78, "oxygen_bond_angstrom": 1.937, "share_of_its_oxygens_on_Si": 0.11, "share_of_its_oxygens_on_Hf": 0.74}, "Sr": {"effective_coordination_number": 5.75, "oxygen_bond_angstrom": 2.528, "share_of_its_oxygens_on_Si": 0.42, "share_of_its_oxygens_on_Hf": 0.58}}, "Si_O_Si_bridges": 44, "oxygens_on_one_Si": 8, "O_O_bonds": 0}, "structure_from_the_learned_potentials": {"cell_angstrom": [10.5, 10.5, 30.0], "elements": "Si O Si O O O O O O Si O O O O Si Si O Si O Si O O O O Si O Si Si O O Si O O Si Si Si O O O Si O Si O O O Si Si Si Si O O O O O O O O O O O Si Si O O Si O O Si O O O O Hf O O O O O O O O O O O Hf Hf Hf O Hf O O O O O Hf Hf O O Hf O Hf O O O Hf O O O O Hf Hf O O Hf O O O O Hf Hf O O Hf Hf O O Hf O O Hf O O O Hf Hf O O O Hf O Hf O Hf O Nb Nb O O O O O Nb O O Nb Sr Sr O O O O O Nb O O Nb O O O", "tags": "1110101011001010111000011000011000001001101011011110011011100010000111001111212221121112122211122121222212112221222121112112111221111221122122221111111111111111111111111", "positions_angstrom": [[6.449, 9.625, 11.043], [1.888, 1.944, 10.86], [2.639, 8.752, 11.986], [9.895, 1.526, 6.387], [6.003, 2.861, 12.526], [2.95, 8.216, 5.664], [6.876, 8.896, 12.404], [3.954, 6.67, 9.089], [8.291, 1.83, 12.476], [9.698, 1.924, 11.686], [7.539, 0.433, 5.618], [5.524, 9.154, 5.589], [1.345, 7.769, 11.968], [8.316, 4.594, 8.03], [5.011, 0.623, 17.464], [4.426, 3.384, 8.912], [2.504, 2.329, 13.503], [7.265, 4.157, 9.206], [10.068, 1.083, 10.335], [0.412, 2.685, 6.929], [1.203, 8.597, 7.576], [1.874, 0.763, 8.554], [1.94, 2.366, 6.513], [7.797, 5.158, 10.382], [8.961, 4.816, 11.476], [10.326, 4.081, 6.364], [7.068, 9.426, 6.06], [8.041, 10.284, 8.659], [0.317, 2.795, 8.558], [5.627, 8.566, 10.131], [1.834, 1.356, 12.404], [9.375, 7.399, 7.61], [2.1, 6.208, 7.159], [9.219, 7.242, 5.992], [4.06, 9.236, 6.319], [2.875, 1.327, 7.364], [0.247, 1.414, 12.812], [3.12, 4.274, 8.584], [8.546, 5.795, 5.667], [7.488, 3.052, 13.228], [5.703, 0.587, 11.228], [1.636, 7.568, 6.386], [8.113, 4.515, 12.849], [5.764, 4.244, 8.559], [7.123, 2.736, 10.087], [5.892, 2.196, 11.031], [8.265, 1.59, 6.495], [4.244, 8.254, 9.355], [0.599, 6.936, 10.801], [4.546, 2.859, 10.435], [7.763, 10.04, 10.202], [0.289, 7.352, 5.459], [3.415, 0.221, 6.32], [9.956, 6.066, 11.548], [3.141, 8.822, 10.426], [9.588, 9.929, 8.323], [5.952, 10.196, 18.479], [1.07, 4.949, 16.419], [4.902, 9.99, 16.282], [7.849, 1.303, 8.074], [10.303, 8.498, 8.373], [2.657, 5.803, 8.633], [1.531, 6.03, 9.813], [7.112, 9.356, 7.692], [8.732, 4.411, 6.486], [4.313, 8.902, 7.87], [8.168, 8.371, 5.458], [0.92, 1.641, 9.56], [2.374, 10.304, 12.453], [10.395, 8.067, 9.904], [4.19, 2.051, 8.01], [7.878, 3.098, 5.993], [9.884, 6.09, 15.66], [4.031, 5.485, 20.844], [9.409, 0.752, 19.061], [9.332, 4.833, 19.422], [0.712, 4.304, 24.541], [1.19, 5.09, 20.485], [4.214, 4.304, 24.541], [0.713, 9.553, 24.542], [9.465, 1.895, 22.532], [4.221, 0.185, 20.845], [5.644, 5.994, 13.167], [7.714, 9.552, 24.541], [8.334, 6.824, 19.335], [4.075, 5.085, 17.125], [6.051, 9.735, 20.476], [4.215, 9.553, 24.541], [2.685, 3.574, 20.738], [5.964, 9.87, 22.722], [5.962, 1.897, 22.532], [9.465, 9.87, 22.721], [5.311, 4.642, 15.619], [1.167, 10.131, 17.958], [6.939, 3.757, 16.584], [2.463, 8.402, 24.112], [4.21, 7.113, 24.479], [7.303, 5.793, 20.712], [9.465, 3.153, 24.114], [3.594, 7.981, 13.072], [4.214, 5.738, 23.011], [7.716, 4.303, 24.542], [7.716, 7.111, 24.482], [4.215, 1.863, 24.488], [5.966, 4.275, 20.285], [2.464, 4.622, 22.723], [1.895, 2.014, 19.758], [3.131, 3.378, 16.201], [9.465, 4.617, 22.719], [5.964, 3.152, 24.115], [9.465, 8.402, 24.113], [9.973, 8.295, 19.328], [0.714, 7.111, 24.485], [4.215, 0.491, 23.016], [2.458, 7.148, 22.528], [0.309, 3.189, 18.263], [0.715, 1.862, 24.487], [7.351, 2.969, 20.272], [7.111, 7.297, 13.545], [2.093, 2.373, 17.661], [2.466, 1.9, 22.533], [7.717, 8.501, 20.33], [9.347, 9.889, 20.456], [2.464, 3.154, 24.116], [4.836, 8.132, 20.462], [2.757, 4.131, 18.596], [2.447, 0.066, 19.912], [5.965, 4.62, 22.723], [5.965, 7.146, 22.53], [8.982, 2.703, 19.293], [7.273, 2.77, 14.767], [0.726, 10.48, 20.966], [8.261, 2.58, 17.517], [7.715, 0.488, 23.014], [0.714, 5.74, 23.012], [5.785, 4.457, 18.24], [6.023, 7.716, 15.124], [7.714, 1.861, 24.484], [0.716, 0.49, 23.015], [2.344, 8.596, 19.586], [7.716, 5.737, 23.012], [9.467, 7.145, 22.53], [5.964, 8.403, 24.111], [2.465, 9.874, 22.724], [0.858, 8.24, 17.948], [0.602, 5.066, 18.634], [3.524, 0.9, 18.104], [4.482, 2.997, 20.597], [8.888, 7.083, 14.234], [0.015, 4.557, 14.242], [1.897, 6.61, 18.365], [4.029, 6.376, 14.109], [7.815, 9.619, 16.177], [4.471, 6.738, 18.296], [1.492, 3.709, 14.877], [4.689, 2.298, 14.597], [9.59, 0.684, 16.585], [7.112, 7.45, 17.894], [5.61, 1.964, 16.857], [9.938, 6.475, 17.794], [8.266, 5.153, 16.21], [9.84, 3.484, 11.212], [6.397, 8.728, 16.69], [3.578, 6.641, 15.868], [2.843, 4.993, 13.855], [3.542, 7.07, 19.808], [7.641, 0.387, 20.976], [0.956, 2.157, 15.884], [0.425, 8.036, 16.172]]}, "structure_after_r2SCAN": {"cell_angstrom": [10.5, 10.5, 30.0], "elements": "Si O Si O O O O O O Si O O O O Si Si O Si O Si O O O O Si O Si Si O O Si O O Si Si Si O O O Si O Si O O O Si Si Si Si O O O O O O O O O O O Si Si O O Si O O Si O O O O Hf O O O O O O O O O O O Hf Hf Hf O Hf O O O O O Hf Hf O O Hf O Hf O O O Hf O O O O Hf Hf O O Hf O O O O Hf Hf O O Hf Hf O O Hf O O Hf O O O Hf Hf O O O Hf O Hf O Hf O Nb Nb O O O O O Nb O O Nb Sr Sr O O O O O Nb O O Nb O O O", "tags": "1110101011001010111000011000011000001001101011011110011011100010000111001111212221121112122211122121222212112221222121112112111221111221122122221111111111111111111111111", "positions_angstrom": [[6.397, 9.708, 11.01], [1.913, 1.946, 10.843], [2.687, 8.742, 11.961], [9.895, 1.526, 6.387], [6.051, 2.835, 12.529], [2.95, 8.216, 5.664], [6.818, 9.173, 12.443], [3.954, 6.67, 9.089], [8.342, 1.78, 12.499], [9.738, 1.906, 11.688], [7.539, 0.433, 5.618], [5.524, 9.154, 5.589], [1.391, 7.756, 11.961], [8.316, 4.594, 8.03], [5.061, 0.97, 17.369], [4.426, 3.384, 8.912], [2.6, 2.345, 13.444], [7.265, 4.168, 9.211], [10.102, 1.051, 10.343], [0.412, 2.685, 6.929], [1.203, 8.597, 7.576], [1.874, 0.763, 8.554], [1.94, 2.366, 6.513], [7.81, 5.145, 10.39], [8.994, 4.8, 11.464], [10.326, 4.081, 6.364], [7.068, 9.426, 6.06], [8.041, 10.284, 8.659], [0.317, 2.795, 8.558], [5.616, 8.581, 10.145], [1.894, 1.354, 12.389], [9.375, 7.399, 7.61], [2.1, 6.208, 7.159], [9.219, 7.242, 5.992], [4.06, 9.236, 6.319], [2.875, 1.327, 7.364], [0.308, 1.431, 12.812], [3.12, 4.274, 8.584], [8.546, 5.795, 5.667], [7.542, 3.025, 13.215], [5.614, 0.646, 11.108], [1.636, 7.568, 6.386], [8.211, 4.448, 12.849], [5.764, 4.244, 8.559], [7.12, 2.74, 10.079], [5.875, 2.242, 11.014], [8.265, 1.59, 6.495], [4.24, 8.254, 9.355], [0.623, 6.943, 10.798], [4.537, 2.944, 10.456], [7.742, 10.069, 10.195], [0.289, 7.352, 5.459], [3.415, 0.221, 6.32], [9.988, 6.045, 11.5], [3.113, 8.838, 10.374], [9.588, 9.929, 8.323], [6.012, 10.488, 18.304], [1.164, 5.168, 16.288], [5.043, 10.486, 16.046], [7.849, 1.303, 8.074], [10.303, 8.498, 8.373], [2.657, 5.803, 8.633], [1.532, 6.031, 9.796], [7.112, 9.356, 7.692], [8.732, 4.411, 6.486], [4.313, 8.902, 7.87], [8.168, 8.371, 5.458], [0.93, 1.643, 9.562], [2.417, 10.297, 12.436], [10.414, 8.08, 9.904], [4.19, 2.051, 8.01], [7.878, 3.098, 5.993], [10.057, 6.349, 15.376], [4.124, 6.088, 20.547], [9.536, 1.137, 18.814], [9.412, 5.224, 19.159], [0.855, 4.912, 24.294], [1.257, 5.497, 20.259], [4.356, 4.913, 24.294], [0.856, 10.162, 24.294], [9.608, 2.503, 22.285], [4.49, 0.823, 20.68], [5.948, 6.236, 13.028], [7.856, 10.161, 24.294], [8.538, 7.258, 19.117], [4.123, 5.413, 16.965], [6.225, 10.106, 20.344], [4.357, 10.161, 24.294], [2.78, 4.032, 20.531], [6.107, 10.479, 22.474], [6.105, 2.506, 22.285], [9.607, 10.478, 22.474], [5.341, 4.982, 15.389], [0.889, 10.412, 17.21], [7.002, 4.14, 16.419], [2.606, 9.011, 23.865], [4.353, 7.721, 24.232], [7.484, 6.299, 20.536], [9.607, 3.762, 23.867], [3.735, 7.968, 12.928], [4.357, 6.346, 22.764], [7.858, 4.912, 24.295], [7.859, 7.72, 24.235], [4.358, 2.472, 24.241], [6.104, 4.824, 20.103], [2.606, 5.23, 22.476], [2.119, 2.33, 19.612], [3.238, 3.624, 16.051], [9.607, 5.226, 22.472], [6.107, 3.761, 23.868], [9.607, 9.01, 23.866], [10.12, 8.694, 19.089], [0.856, 7.72, 24.238], [4.358, 1.099, 22.769], [2.601, 7.757, 22.281], [0.416, 3.502, 18.185], [0.857, 2.471, 24.24], [7.432, 3.484, 20.095], [7.19, 7.632, 13.592], [2.145, 2.66, 17.516], [2.608, 2.509, 22.286], [7.852, 8.936, 20.119], [9.504, 10.301, 20.213], [2.606, 3.763, 23.869], [4.658, 8.798, 20.23], [2.831, 4.467, 18.402], [2.715, 0.431, 19.924], [6.108, 5.229, 22.476], [6.107, 7.754, 22.282], [9.064, 3.081, 19.162], [7.326, 2.821, 14.774], [0.873, 10.879, 20.752], [8.303, 3.016, 17.407], [7.858, 1.096, 22.767], [0.856, 6.348, 22.765], [5.89, 4.947, 18.037], [5.968, 7.911, 15.122], [7.857, 2.47, 24.236], [0.858, 1.098, 22.768], [2.426, 9.198, 18.941], [7.859, 6.345, 22.765], [9.61, 7.754, 22.283], [6.106, 9.011, 23.864], [2.608, 10.482, 22.477], [0.902, 8.621, 17.529], [0.698, 5.432, 18.394], [3.526, 1.109, 17.944], [4.602, 3.596, 20.489], [9.04, 7.339, 13.986], [0.256, 4.832, 14.031], [2.001, 6.97, 18.179], [4.271, 6.383, 13.994], [7.841, 9.852, 15.866], [4.608, 7.248, 17.976], [1.68, 3.922, 14.711], [4.759, 2.197, 14.584], [9.46, 1.169, 16.251], [7.265, 7.853, 17.736], [5.61, 2.39, 16.91], [10.031, 6.866, 17.523], [8.352, 5.452, 15.929], [9.856, 3.453, 11.176], [6.431, 9.064, 16.556], [3.517, 6.786, 15.642], [3.096, 5.016, 13.622], [3.581, 7.573, 19.42], [7.789, 0.863, 20.721], [1.019, 2.465, 15.749], [0.707, 8.076, 15.761]]}, "run_times": ["melt and quench of 2 cells with the learned potential PET-MAD, 64 runs (169 atoms): 2,205 to 4,944 s each on 4 vCPUs (AMD EPYC, Intel Xeon).", "r²SCAN relaxation, 128 runs (169 atoms): 111 to 1,099 s each on 16 vCPUs (AMD EPYC, Intel Xeon).", "HSE06 single point, 4 runs (169 atoms): 455 to 618 s each on 16 vCPUs (AMD EPYC)."]}